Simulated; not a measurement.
{"formula": "Ba2Ag5Al4Ge", "space_group": "Amm2", "property": "plasma frequency and Fermi velocity", "method": {"name": "r²SCAN", "program": "The DFT code and BoltzTraP2 26.3.1", "known_error": "In our tests on 28 metals, its plasma frequencies missed the measured ones by 13% in the median and were mostly too high, most of all in the magnets Fe and FeSn, at 1.7 and 2.6 times the measured."}, "notes": ["BoltzTraP2 interpolated the bands from 891 irreducible k-points. The sums over the Fermi surface are at 300 K, without spin–orbit coupling. The plasma frequency is Drude's, unscreened. All electrons are taken to have one mean free path λ, which isn't calculated. Correlations that make electrons heavier are left out."], "values": {"plasma_frequency_eV": 2.83, "rms_fermi_velocity_1e5_m_per_s": 4.93, "resistivity_times_mean_free_path_1e-16_ohm_m2": 32.5, "lowest_plasma_frequency_eV": 2.37, "highest_plasma_frequency_eV": 3.31, "resistivity_times_mean_free_path_along_best_axis_1e-16_ohm_m2": 24.8, "resistivity_times_mean_free_path_along_worst_axis_1e-16_ohm_m2": 41.6}, "structure": {"cell": {"a": 5.51, "b": 11.083, "c": 8.73}, "sites": [["Ba", "2a", 0, 0, 0], ["Ba", "2b", 0.5, 0, 0.3609], ["Ag", "2a", 0, 0, 0.6039], ["Ag", "4d", 0, 0.2003, 0.4003], ["Ag", "4e", 0.5, 0.1995, 0.9491], ["Al", "8f", 0.2486, 0.2041, 0.6732], ["Ge", "2b", 0.5, 0, 0.7595]], "relaxed_in": "r²SCAN", "starting_structure": "a calculated one, made by putting other elements into a structure from the Materials Project or the Crystallography Open Database and relaxing it with the learned potential PET-OMat"}, "ground_state": {"method": "r²SCAN", "program": "dft", "energy_above_hull_meV_per_atom": 13, "magnetic_order": "none"}, "notes_on_the_results": {"notes": ["The plasma frequency is 3.31 eV along a, 2.73 along c and 2.37 along b, with a root mean square of 2.83. On their own k-mesh, these sums have 0.28 states per eV and atom at the Fermi level.", "The resistivity times λ is 24.8 × 10⁻¹⁶ Ω m² along a, 35.6 along c and 41.6 along b, with a harmonic mean of 32.5."]}, "run_times": {"this_property": ["r²SCAN single point with band energies, 7 runs (12 atoms, 180 k-points): from 13 s (bands at 58 k-points) to 49 s (bands at 891 k-points) on 16 vCPUs (AMD EPYC), summing to 3.2 min.", "BoltzTraP2, band interpolation and Boltzmann transport, 4 runs (12 atoms, 4 bands): from 3 s (58 irreducible k-points) to 6 s (891 irreducible k-points) on 4 vCPUs (AMD EPYC), summing to 16 s.", "Together these used 53 vCPU-minutes."]}}